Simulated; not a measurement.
{"formula": "MgAu", "space_group": "Pm-3m", "property": "optical response and colour of a metal", "method": {"name": "r²SCAN", "program": "dft", "known_error": "In our tests on 21 metals, its reflectance near 633 nm missed the measured one by 4 percentage points in the median, but by 19 to 28 in copper, TiN and AuAl₂, and in an earlier test by 38 in VN."}, "notes": ["The spectrum is that of independent particles, without local fields or spin–orbit coupling. The free electrons' damping isn't calculated, but taken as 0.1 eV. The transitions between bands are smeared by 0.1 eV, and their lifetimes, which would smooth peaks and dips, are left out.", "A reflectance is a flat surface's at normal incidence, and the colour is that of its mirror reflection in daylight. They and ε are means over polarisations. The film is free-standing and has that mean ε, and the sunlight is AM1.5G. The sphere is far smaller than the wavelength, and a value for a range is a mean over photon energy.", "r²SCAN puts the filled d bands of Au too high, so any transitions from them begin too low, in a true metal by some tenths of an eV.", "The lowest plasmon is taken as the first energy at which ε₁ rises through zero with an ε₂ under 2, or under 5 if that zero is sharp. The strongest peak of energy loss can lie far higher."], "caution": "The crystal's structure or ground state is in some doubt; see the notes after the results.", "structure": {"cell": {"a": 3.272}, "sites": [["Mg", "1a", 0, 0, 0], ["Au", "1b", 0.5, 0.5, 0.5]], "relaxed_in": "r²SCAN", "starting_structure": "a calculated one from the Open Quantum Materials Database"}, "values": {"unscreened_plasma_energy_of_free_electrons_eV": 9.0, "lowest_plasmon_eV": 7.65, "interband_onset_eV": null, "reflectance_percent": {"450 nm": 88, "550 nm": 88, "633 nm": 87, "650 nm": 87}, "permittivity_at_633_nm": {"ε1": -32, "ε2": 14}, "interband_ε2": {"0.5 eV": 12, "0.75 eV": 15, "1 eV": 17, "1.25 eV": 23, "1.5 eV": 34, "2 eV": 12, "3 eV": 2.4, "5 eV": 2.4}, "plasmonic_quality_−ε1/ε2_at_633_nm": 2.3, "colour_CIELAB": {"L*": 95, "a*": 0, "b*": 0, "C*": 0}, "sunlight_absorbed_by_an_opaque_piece_percent": 14, "daylight_through_a_10_nm_film_percent": 23, "absorption_of_a_small_sphere_in_water_um2_per_um3": {"400 to 700 nm": 6.8, "700 to 1350 nm": 2.3}, "mean_interband_ε2_from_800_to_2500_nm": 20}, "ground_state": {"method": "r²SCAN", "program": "dft", "energy_above_hull_meV_per_atom": 0, "magnetic_order": "none"}, "notes_on_the_results": {"notes": ["The mean ε₁ first rises through zero at 5.38 eV, but with an ε₂ of 3.1 that is too damped to count as a plasmon. With such a loss a zero counts only if its width is under a fifth of its energy, and this one's width is more than that energy. The lowest zero that is sharp, or has little loss, is the plasmon at 7.65 eV.", "Up to 8 eV, the mean ε₂ of the transitions between bands has local peaks of 37 at 1.6 eV and 4.0 at 5.8 eV. It is already over 1 at 0.3 eV, the lowest energy that is looked at, so no onset is given. A clear window, in which it stays under 1 just above the plasmon, is looked for only where the plasmon lies under 5 eV.", "Between 0.5 and 5 eV, a small sphere of it in water absorbs with its most prominent peak at 4.10 eV, where its cross-section for each volume is 264 μm² per μm³ and ε is −3.4 + 1.6i. The sphere's plasmon needs ε₁ near −3.5 and a small ε₂.", "The remaining notes are on the crystal's structure and ground state.", "The crystal's relaxation began in space group P4/mmm with 2 atoms in the primitive cell, and ended within 0.03 Å of the higher symmetry of space group Pm-3m.", "Learned potentials relaxed some other structures of this formula and put them higher, and DFT didn't calculate them, so one may still be lower."]}, "run_times": {"this_property": ["r²SCAN single point with independent-particle optics (2 atoms, 1,694 k-points, 847-point k-mesh for the optics, 28 bands, k·p interpolation between the k-points): 13 s on 4 vCPUs (AMD EPYC)."]}}